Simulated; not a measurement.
{"subject": "Diffusion of one Pt adatom on Ru(0001) under 3% of biaxial tension", "series": ["Adatoms on Ru(0001) under 3% of biaxial tension, in which the adatom changes", "Pt adatoms on Ru(0001), under strain, in which the biaxial strain changes"], "substrate": "The cell has Ru₆₄ and one adatom, in 11.11 × 11.11 Å at 60°, and is 21.9 Å high. It was cut from the hcp crystal (a = 2.697 Å in r²SCAN+rVV10, and r²SCAN+rVV10's c/a of 1.577), with close-packed rows along x, and its lowest 32 atoms are held. The clean slab was relaxed in each semilocal method, also from one random shake, which found nothing lower by over 0.02 eV. No other reconstruction was tried, whatever the real face does.", "method": {"r²SCAN+rVV10": "Plane-wave PAW in the DFT code, with a cutoff of 570 eV (the middle of a smooth one), 3 × 3 k-points centred on Γ, Gaussian smearing of 0.15 eV extrapolated to zero, and a dipole correction. Sites and saddles were run without spin, unless a test of each found a lower magnetic state. Each site and saddle is converged to 0.03 eV/Å on DFT's own forces, and each saddle's DFT curvature along its path is negative or nearly zero, unless a doubt says otherwise. Forces had an SCF tolerance of 1e-6 eV an atom, which is looser than the default. Each energy had the default, and the program's search for lower electronic states.", "PBEsol": "Converged in the same way at its own lattice constant (-0.2%), with a cutoff of 420 eV. Its points began at r²SCAN+rVV10's, and it had no search of its own for other sites or paths.", "RPBE": "Converged in the same way at its own lattice constant (+1.4%), with a cutoff of 420 eV. Its points began at r²SCAN+rVV10's, and it had no search of its own for other sites or paths.", "search": "The learned potential PET-MAD-S v1.6.0, corrected to this case's 16 r²SCAN+rVV10 points, proposed the structures. From 6 unlike places it found 2 sites and traced 2 paths between sites, and 1 exchange with one surface atom, of which DFT followed the lowest if it came within about 0.6 eV of the hops. Every energy here is DFT's, but which sites a saddle joins, and the stability of each point in other directions, rest on that corrected potential. An exchange that DFT didn't follow can still end far below the adatom's lowest site.", "left_out": "The energies have no zero-point or thermal part, and no spin–orbit coupling. The cell is neutral, and the surface has no defects but those named."}, "known_errors": ["No measurement on a strained, capped, alloyed or partly covered metal was compared. Against 87 measured barriers on flat faces, mostly of metals, r²SCAN+rVV10's median error is 26% (0.08 eV), more often too high than too low, which misses our mark of 20%. Between cases that share an adatom or a substrate and differ by over 0.1 eV, it has the right order in 169 of 186 pairs, with a mean error of 47% of the mean difference. The measurements have errors too, and those of different laboratories sometimes differ severalfold. On the 67 that all three have, the median errors are 25% in r²SCAN+rVV10, 26% in PBEsol and 19% in RPBE.", "Against 26 measured adsorption energies of metal atoms, nearly all on metals, r²SCAN+rVV10's median error is 26% (0.53 eV; always guessing the measured median gives 15%), and it binds too strongly in 21. That misses our mark of 10%.", "A harder search from other starts, begun on another potential, was made for 24 random cases of this sort. It changed none of 31 barriers by over 0.03 eV, and 2 more had a value in only one of the searches. Rearranged structures are only met by chance, and it met one over 0.1 eV below the usual search's lowest in 1 of those cases. In one its lowest site was 1.6 eV (20%) higher.", "In 15 random cases on flat metals, two more layers with a finer k-mesh and more vacuum changed barriers by a mean of 0.01 eV (2% of their mean size) and at most 0.03 eV, and adsorption energies by a mean of 0.04 eV (1% or less of their mean size) and at most 0.14 eV. In 1 case the larger cell gave no barrier. In one more the two cells' lowest sites were unlike structures, 2.8 eV apart.", "In 11 random cases on flat metals, a wider cell changed barriers by a mean of 0.01 eV (3% of their mean size) and at most 0.07 eV, and adsorption energies by a mean of 0.04 eV (1% of their mean size) and at most 0.11 eV. In one more the two cells' lowest sites were unlike structures, 1.1 eV apart."], "meanings": "An adsorption energy is from the clean slab and the free atom, and is negative where the atom binds. A barrier for hopping is the highest saddle on the lowest route that was found from the adatom's lowest site to a copy of it, less that site's energy. A structure counts as rearranged, and not as a site, if an atom of the slab has left its place, or if the adatom lies over 2 Å below where it would touch the slab from above (by covalent radii).", "energies_eV": {"barrier for hopping, in the easiest direction": {"r²SCAN+rVV10": 0.514, "PBEsol": 0.459, "RPBE": 0.387}, "adsorption energy": {"r²SCAN+rVV10": -5.857, "PBEsol": -6.081, "RPBE": -4.845}}, "agreement_between_methods": ["The barrier for hopping spans 0.127 eV among these 3 methods, or 28% of their mean size.", "The adsorption energy spans 1.236 eV among these 3 methods, or 22% of their mean size.", "They agree on the sign of each energy that more than one of them gives."], "rates_per_second": {"about": "At 25, 100, 250 and 400 °C, for crossing one copy of that saddle from the site that its barrier counts from, by transition-state theory with no tunnelling or recrossing. The prefactors haven't been checked against measurements, and an error of 0.1 eV in a barrier changes a rate 49-fold at 25 °C and 5.6-fold at 400 °C.", "hopping, in the easiest direction": {"prefactor": "6.2e12, 7.8e12, 1.1e13, 1.4e13 (assumed to be kT/h, so these rates may be tenfold off or more)", "r²SCAN+rVV10": "1.3e4, 8.9e5, 1.2e8, 2.0e9", "PBEsol": "1.1e5, 4.9e6, 4.1e8, 5.1e9", "RPBE": "1.8e6, 4.6e7, 2.0e9, 1.8e10", "fastest_over_slowest": "1.4e2, 52, 17, 8.9"}}, "routes_in_r²SCAN+rVV10": {"barrier for hopping, in the easiest direction": "Routes of this height span the whole plane. On the corrected potential one of them has 2 moves, of 1.6 and 1.6 Å, and advances by (-1.4, 2.4) Å."}, "sites_and_saddles_in_r²SCAN+rVV10": {"lowest site": {"place": "an hcp hollow (above an atom of the second layer)", "nearest_neighbours_A": "3 Ru at 2.50", "height_over_the_clean_slab's_outermost_atom_A": 1.76, "most_displaced_atom_of_the_slab": "Ru, by 0.22 Å", "adatom's_Bader_charge_e": -0.44, "adatom's_Hirshfeld_moment_muB": 0.02, "cell's_moment_muB": 2.03, "change_in_the_work_function_eV": -0.09, "atoms_around_the_adatom_A": "Pt 0.00 0.00 0.00; Ru -1.57 -0.91 -1.72; Ru 0.00 1.82 -1.72; Ru 1.57 -0.91 -1.72; Ru 2.79 1.61 -1.76; Ru 0.00 -3.22 -1.76; Ru -2.79 1.61 -1.76; Ru 0.00 0.00 -3.75"}, "saddle of the hop": {"energy_over_the_lowest_site_eV": 0.514, "place": "an fcc hollow (above no atom of the second layer)", "nearest_neighbours_A": "2 Ru at 2.55, 1 Ru at 2.62", "height_over_the_clean_slab's_outermost_atom_A": 2.03, "most_displaced_atom_of_the_slab": "Ru, by 0.06 Å", "adatom's_Bader_charge_e": -0.42, "adatom's_Hirshfeld_moment_muB": 0.0, "change_in_the_work_function_eV": -0.12, "adatom's_rough_share_of_the_motion_along_the_path": 0.32, "atoms_around_the_adatom_A": "Pt 0.00 0.00 0.00; Ru -0.14 -1.57 -2.00; Ru 1.29 0.91 -2.00; Ru -1.46 0.85 -2.00; Ru 2.69 -1.55 -2.02; Ru -2.89 -1.56 -2.02; Ru -0.09 3.28 -2.02"}}, "clean_surface": {"work_function_eV": {"r²SCAN+rVV10": 4.99, "PBEsol": 5.04, "RPBE": 4.7}, "top_layer's_d_band_centre_from_the_Fermi_level_eV": {"r²SCAN+rVV10": {"Ru": -1.47}}}, "free_atom": {"moment_muB": {"r²SCAN+rVV10": 2.0, "PBEsol": 2.0, "RPBE": 2.0}, "has_fractional_occupations_in": ["PBEsol"]}, "run_times": ["r²SCAN+rVV10 relaxation of a bulk metal in the DFT code (2 atoms): 12 s on 8 vCPUs (AMD EPYC).", "r²SCAN+rVV10 relaxation of a clean slab (64 atoms): 934 s on 16 vCPUs (AMD EPYC).", "search for sites and paths on the learned potential PET-MAD-S v1.6.0 (65 atoms): 172 s on 8 vCPUs (AMD EPYC).", "r²SCAN+rVV10 single points that steer the search in the DFT code, 3 runs (65 atoms): 31 to 39 s each on one H100.", "search for sites and paths on the learned potential PET-MAD-S v1.6.0, corrected to the DFT points so far, 4 runs (65 atoms): 74 to 294 s each on 8 vCPUs (AMD EPYC, Intel Xeon).", "r²SCAN+rVV10 points that settle a minimum, and its search for lower states, in the DFT code, 2 runs (65 atoms): 91 to 100 s each on one H100.", "r²SCAN+rVV10 points that settle a saddle, and its search for lower states, in the DFT code (65 atoms): 125 s on one H100.", "r²SCAN+rVV10 single point of a clean slab, with the search for lower states, in the DFT code (64 atoms): 2,002 s on 16 vCPUs (Intel Xeon).", "r²SCAN+rVV10 states of a free atom in the DFT code (1 atoms): 323 s on 8 vCPUs (AMD EPYC).", "PBEsol relaxation of a bulk metal in the DFT code (2 atoms): 8 s on 8 vCPUs (AMD EPYC).", "PBEsol relaxation of a clean slab, 2 runs (64 atoms): 25 to 280 s each on 16 vCPUs (AMD EPYC).", "PBEsol single point of a clean slab, with the search for lower states, in the DFT code (64 atoms): 391 s on 16 vCPUs (AMD EPYC).", "PBEsol states of a free atom in the DFT code (1 atoms): 16 s on 8 vCPUs (AMD EPYC).", "PBEsol points that settle a minimum, and its search for lower states, in the DFT code (65 atoms): 31 s on one H100.", "PBEsol points that settle a saddle, and its search for lower states, in the DFT code (65 atoms): 49 s on one H100.", "RPBE relaxation of a bulk metal in the DFT code (2 atoms): 8 s on 8 vCPUs (AMD EPYC).", "RPBE relaxation of a clean slab, 2 runs (64 atoms): 18 to 343 s each on 16 vCPUs (AMD EPYC).", "RPBE single point of a clean slab, with the search for lower states, in the DFT code (64 atoms): 341 s on 16 vCPUs (AMD EPYC).", "RPBE states of a free atom in the DFT code (1 atoms): 24 s on 8 vCPUs (AMD EPYC).", "RPBE points that settle a minimum, and its search for lower states, in the DFT code (65 atoms): 31 s on one H100.", "RPBE points that settle a saddle, and its search for lower states, in the DFT code (65 atoms): 50 s on one H100."]}